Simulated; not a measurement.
{"formula": "Ca4Rh7Sn6", "space_group": "Im-3m", "property": "optical response and colour of a metal", "method": {"name": "r²SCAN", "program": "dft", "known_error": "In our tests on 21 metals, its reflectance near 633 nm missed the measured one by 4 percentage points in the median, but by 19 to 28 in copper, TiN and AuAl₂, and in an earlier test by 38 in VN."}, "notes": ["The spectrum is that of independent particles, without local fields or spin–orbit coupling. The free electrons' damping isn't calculated, but taken as 0.1 eV. The transitions between bands are smeared by 0.1 eV, and their lifetimes, which would smooth peaks and dips, are left out.", "A reflectance is a flat surface's at normal incidence, and the colour is that of its mirror reflection in daylight. They and ε are means over polarisations. The film is free-standing and has that mean ε, and the sunlight is AM1.5G. The sphere is far smaller than the wavelength, and a value for a range is a mean over photon energy.", "The lowest plasmon is taken as the first energy at which ε₁ rises through zero with an ε₂ under 2, or under 5 if that zero is sharp. The strongest peak of energy loss can lie far higher. Over 8 eV ε₁ often grazes zero, so the plasmon can be many eV wide, and another zero could have counted. Its energy hasn't been tested against measurement."], "values": {"unscreened_plasma_energy_of_free_electrons_eV": 2.87, "lowest_plasmon_eV": 14.15, "interband_onset_eV": null, "reflectance_percent": {"450 nm": 54, "550 nm": 57, "633 nm": 54, "650 nm": 54}, "permittivity_at_633_nm": {"ε1": -0.64, "ε2": 20}, "interband_ε2": {"0.5 eV": 61, "0.75 eV": 67, "1 eV": 33, "1.25 eV": 26, "1.5 eV": 26, "2 eV": 20, "3 eV": 10, "5 eV": 5.9}, "plasmonic_quality_−ε1/ε2_at_633_nm": 0.03, "colour_CIELAB": {"L*": 80, "a*": -2, "b*": 3, "C*": 3}, "sunlight_absorbed_by_an_opaque_piece_percent": 42, "daylight_through_a_10_nm_film_percent": 24, "absorption_of_a_small_sphere_in_water_um2_per_um3": {"400 to 700 nm": 19, "700 to 1350 nm": 5.5}, "mean_interband_ε2_from_800_to_2500_nm": 42}, "structure": {"cell": {"a": 8.76}, "sites": [["Ca", "8c", 0.25, 0.25, 0.25], ["Rh", "2a", 0, 0, 0], ["Rh", "12d", 0.25, 0, 0.5], ["Sn", "12e", 0.3197, 0, 0]], "relaxed_in": "r²SCAN", "starting_structure": "a guess, made by putting other elements into another crystal's structure, and relaxing or resizing it with learned potentials"}, "ground_state": {"method": "r²SCAN", "program": "dft", "energy_above_hull_meV_per_atom": 0, "magnetic_order": "none"}, "notes_on_the_results": {"notes": ["The mean ε₁ first rises through zero at 0.37 eV, but with an ε₂ of 69 that is too damped to count as a plasmon. The lowest zero that is sharp, or has little loss, is the plasmon at 14.15 eV.", "Up to 8 eV, the mean ε₂ of the transitions between bands has a local peak of 72 at 0.6 eV. It is already over 1 at 0.3 eV, the lowest energy that is looked at, so no onset is given. A clear window, in which it stays under 1 just above the plasmon, is looked for only where the plasmon lies under 5 eV.", "The absorption of a small sphere of it in water has no strong, clear peak between 0.5 and 5 eV, but rises to 68 μm² per μm³ by 5 eV. The sphere's plasmon needs ε₁ near −3.5 and a small ε₂."]}, "run_times": {"this_property": ["r²SCAN single point with independent-particle optics (17 atoms, 6×6×6 k-mesh, 277 bands, k·p interpolation between the k-points): 2.4 min on 4 vCPUs (AMD EPYC)."]}}